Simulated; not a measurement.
{"formula": "Cu3VS4", "space_group": "P-43m", "property": "the gap and the moments in a hybrid functional", "method": {"name": "a hybrid functional, starting from the crystal as relaxed in r²SCAN", "program": "dft", "settings": {"hybrid": "r2SCANh"}, "run_in": "r²SCANh", "as_run": ["The DFT code calculated the crystal as relaxed in r²SCAN, with no atom moved, in r²SCANh, which has 10% exact exchange at every range, with the rest of exchange and correlation from r²SCAN."], "in_general": "Bands and any moments are made self-consistent in the hybrid from the ground state's magnetic order, with atoms held and without spin–orbit coupling. The less a crystal screens, the more exact exchange it needs. In our tests against 125 nonmagnetic solids' measured gaps, HSE06 was mostly nearer where PBE0 gave under 5 eV, which averaged 0.5 too wide. PBE0 was nearer above. Beyond 6.5 eV both fell short. The DFT code gives the levels and the moments, and our own scripts find the band edges among them."}, "notes": ["The DFT code calculated the crystal as relaxed in r²SCAN, with no atom moved, in r²SCANh, which has 10% exact exchange at every range, with the rest of exchange and correlation from r²SCAN."], "values": {"band_gap_by_r²SCANh_in_eV": 1.86}, "structure": {"cell": {"a": 5.377}, "sites": [["Cu", "3c", 0, 0.5, 0.5], ["V", "1b", 0.5, 0.5, 0.5], ["S", "4e", 0.2634, 0.2634, 0.2634]], "relaxed_in": "r²SCAN", "starting_structure": "a measured one from the Crystallography Open Database"}, "notes_on_the_results": {"notes": ["Band gap (r²SCANh): 1.86 eV, indirect, from R to X. The least direct gap is 2.20 eV, at a point near k = (0.5, 0.5, 0.16). r²SCAN's own gap is 1.19 eV, and its least direct gap is 1.53 eV. Here k is in the reciprocal axes of the conventional cell."]}, "run_times": {"this_calculation": ["r²SCANh single point with band energies (8 atoms, 5×5×5 k-mesh, bands at 5 k-points): 70 s on 16 vCPUs (Intel Xeon)."]}}